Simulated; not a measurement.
{"formula": "Cs4CdNi3F12", "space_group": "R-3m", "property": "Bader charges", "method": {"name": "r²SCAN+U (U = 2.4 eV on Ni), with Bader's analysis of the density", "program": "our DFT code", "known_error": "In our tests on over 100 crystals, our DFT code's and VASP's mean charges of an element differed by 0.01 e in the median, and by about 0.3 e at most, in perchlorates, where our DFT code's match a calculation with all the electrons."}, "notes": ["A Bader charge is not an oxidation state: in a salt it's usually smaller, and in an alloy it also counts how the atoms share the space.", "Our own script averages the atoms' charges, and gives any maximum of the density on a bond between two like atoms of a non-metal or metalloid to those atoms.", "The remaining notes are on the crystal's structure and ground state.", "In our tests on five chlorides and bromides, the gap in r²SCAN with a U was up to 1.5 eV too narrow. We have tested no fluoride, whose gap may be several eV too narrow.", "r²SCAN+U can choose the wrong magnetic order, or give one to a crystal that really has none."], "values": {"mean_charges_e": {"Cs": 0.92, "Cd": 1.51, "Ni": 1.46, "F": -0.8}, "mean_basin_volumes_Å3": {"Cs": 31.5, "Cd": 14.1, "Ni": 8.8, "F": 14.0}}, "structure": {"cell": {"a": 6.208, "c": 30}, "sites": [["Cs", "6c", 0, 0, 0.1298], ["Cs", "6c", 0, 0, 0.2859], ["Cd", "3a", 0, 0, 0], ["Ni", "3b", 0, 0, 0.5], ["Ni", "6c", 0, 0, 0.4102], ["F", "18h", 0.1414, 0.8586, 0.4562], ["F", "18h", 0.1591, 0.8409, 0.6251]], "relaxed_in": "r²SCAN+U (U = 2.4 eV on Ni)", "starting_structure": "a measured one from the Crystallography Open Database"}, "ground_state": {"method": "r²SCAN+U", "program": "our DFT code", "energy_above_hull_meV_per_atom": 0, "magnetic_order": "antiferromagnetic"}, "run_times": {"this_property": ["Our DFT code, r²SCAN+U single point with Bader charges (40 atoms, 54 k-points, spin-polarised): 2.1 min on 16 vCPUs (AMD EPYC)."]}}